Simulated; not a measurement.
{"formula": "KLiNd2Mo4O16", "space_group": "C2/c", "property": "band gap", "method": {"name": "HSE06, without phonons or spin–orbit coupling", "program": "our DFT code"}, "notes": ["Real 4f levels can lie within the gap, and absorb light below it.", "Coordinates of k are in the reciprocal axes of the conventional cell.", "The remaining notes are on the crystal's structure and ground state.", "Nd is calculated as trivalent, with its 4f electrons held in the core, so their moment and levels are left out. Its PAW file is pslibrary's, regenerated with an added f projector that was set by agreement with VASP."], "values": {"band_gap_eV": 4.78, "gap_type": "indirect", "valence_top_at": "zone-boundary point k = (0, 1, 0)", "conduction_bottom_at": "Γ", "least_direct_gap_eV": 4.82, "least_direct_gap_at": "Γ"}, "structure": {"cell": {"a": 5.319, "b": 12.883, "c": 19.481, "beta": 92.83}, "sites": [["K", "4e", 0, 0.0334, 0.25], ["Li", "4e", 0, 0.3129, 0.25], ["Nd", "8f", 0.0007, 0.1466, 0.4659], ["Mo", "8f", 0.0087, 0.2545, 0.6514], ["Mo", "8f", 0.0136, 0.4382, 0.0939], ["O", "8f", 0.1104, 0.4072, 0.3283], ["O", "8f", 0.1303, 0.1383, 0.8257], ["O", "8f", 0.1509, 0.3334, 0.0446], ["O", "8f", 0.1661, 0.2389, 0.57], ["O", "8f", 0.223, 0.4566, 0.6039], ["O", "8f", 0.2311, 0.2921, 0.7153], ["O", "8f", 0.2386, 0.3465, 0.8638], ["O", "8f", 0.246, 0.0193, 0.5396]], "relaxed_in": "r²SCAN", "starting_structure": "a calculated one from the Materials Project"}, "ground_state": {"method": "r²SCAN", "program": "our DFT code", "energy_above_hull_meV_per_atom": 0, "band_gap_eV": 3.71, "magnetic_order_without_4f_moments": "none"}, "notes_on_the_results": {"on_the_method": {"known_error": "In our tests on 35 oxides of early transition metals to which it gave over 4 eV, HSE06's gap was always wider than the measured one, mostly an edge of absorption, by 1.0 eV on average."}}, "run_times": {"this_property": ["Our DFT code, HSE06 single point with band energies (48 atoms, 12 k-points, bands at 5 k-points): 5.7 min on 32 vCPUs (AMD EPYC)."]}}